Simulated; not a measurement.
{"formula": "GeSi7", "space_group": "P-43m", "property": "point defect", "of": {"defect": "Al on Ge's site"}, "method": {"name": "HSE06 supercell at one k-point, with the atoms held where r²SCAN left them after a search in PBEsol, and corrected for its size", "program": "VASP 6.6.1, with our DFT code for the band gap and the permittivities, and pydefect 0.10.1 for the correction", "known_error": "Only two deep acceptors' levels were checked, which were 0.06 and 0.13 eV deeper than measured."}, "notes": ["Charges from +1 to −1 were calculated, in a supercell of 48 atoms whose images lie 9.5 Å apart. There, at one mean-value k-point, away from Γ, VASP relaxed six defect structures with PBEsol, and then, with r²SCAN, the best at each charge that the defect held. A relaxation stops, often at its first step in the second functional, once it is predicted to gain under 4 meV more in the first or 8 meV in the second, and that gain is counted. One that runs out of steps may have up to 50 meV left. The size correction (after Kumagai and Oba) uses a static permittivity of 12.0.", "Only the nearest neighbours are listed, so longer bonds may be left out.", "A shallow level's depth isn't the hybrid's own, since the model takes its mass and permittivity from the study in r²SCAN."], "values": {"host_band_gap_eV": 0.97, "stable_charges": [0, -1], "transition_levels": [{"charges": "0/-1", "above_valence_band_eV": 0.05, "below_conduction_band_eV": 0.92, "kind": "shallow acceptor"}]}, "structure": {"cell": {"a": 5.469}, "sites": [["Ge", "1a", 0, 0, 0], ["Si", "3c", 0, 0.5, 0.5], ["Si", "4e", 0.2525, 0.2525, 0.2525]], "relaxed_in": "r²SCAN", "starting_structure": "a calculated one from the Materials Project"}, "ground_state": {"method": "r²SCAN", "program": "our DFT code", "energy_above_hull_meV_per_atom": 4, "magnetic_order": "none"}, "notes_on_the_results": {"notes": ["VASP then ran HSE06 on two of the defect's structures and on the perfect cell, with the atoms held. Those are the states that were stable in r²SCAN or might become so, and the hybrid hasn't tested any other charge. The valence-band top is the perfect cell's highest level, moved by r²SCAN's step from its k-point to the true top, and the gap of 1.0 eV is HSE06's by our DFT code.", "As the Fermi level rises through the gap, the defect's charge goes from 0 to −1. (0/−1) is shallow: no deeper state of its hole was found, and a hydrogen-like model with a calculated band mass of 0.5 free-electron masses binds it by roughly 0.047 eV. No positive state was found to be stable in the gap.", "Counting from the valence-band top, the study from r²SCAN's energies, in the same gap, has (0/−1) shallow, about 0.047 eV from the valence-band top by a hydrogen-like model.", "At a charge of −1, it has 4 Si at 2.41 Å, where Ge had 4 Si at 2.39 Å.", "The remaining notes are on the crystal's structure and ground state.", "At its size, the gap in r²SCAN is typically 20 to 40% too narrow, by our tests, and can be under half the real one."]}, "run_times": {"this_property": ["Our DFT code, r²SCAN single point (8 atoms, 54 k-points): 7 s on 4 vCPUs (Intel Xeon Platinum 8259CL).", "Our DFT code, HSE06 single point with band energies (8 atoms, 5×5×5 k-mesh, bands at 1 k-point): 12 s on 16 vCPUs (AMD EPYC).", "Our DFT code, r²SCAN single point with band energies (8 atoms, 108 k-points, bands at 4 k-points): 5 s on 4 vCPUs (AMD EPYC).", "Our DFT code, r²SCAN DFPT Γ-point phonons, permittivity and Born charges with their ground state (8 atoms, 256 k-points, further k-points of its own for the field's response): 77 s on 4 vCPUs (Intel Xeon 6975P-C).", "pydefect, finite-size charge corrections, 6 runs: 2 to 3 s each on 4 vCPUs (AMD EPYC), summing to 15 s.", "Its runs, timed or not, include those on the perfect crystal, and the semilocal search for the defect's structures."]}}